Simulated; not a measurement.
{"reaction": "Se(NHtBu)2 → Se(NHtBu) + NHtBu", "what": "Loss of NHtBu from bis(tert-butylamido)selenium as a radical, in the gas", "ligands": {"NHtBu": "tert-butylamido"}, "about": "Each species is calculated as one uncharged molecule in vacuum, in its lowest form found, whatever its form in a real solid, liquid or vapour. Molecules are chosen to fill series, and some have never been made.", "series": ["Loss of NHtBu from M(NHtBu)2 as a radical, in the gas", "Loss of X from SeX2 as a radical, in the gas", "Loss of NHtBu from Se(NHtBu)Z as a radical, in the gas"], "method": {"program": "The DFT code, in Gaussian basis sets, with all electrons and scalar relativity (X2C).", "structures": "Shapes, conformers and spins were searched with the learned potential OrbMol-v2. The lowest few of each spin were then relaxed in PBE0-D3(BJ), which also gave the harmonic vibrations. That used x2c-TZVPPall on C and H, and the energies' basis on other atoms.", "energies": "Single points on those structures, each with a search for lower electronic states, in x2c-TZVPPall (quadruple zeta from K on) with added diffuse functions, and with no counterpoise correction. Open shells are unrestricted, and so is a singlet where that lowers it. Each species has the spin that is lowest in ωB97M-V, which is the main method. ωB97M(2) is a double hybrid.", "CCSD(T)": "On restricted Hartree–Fock orbitals, in x2c-TZVPPall, plus MP2's change on going to x2c-QZVPPall with added diffuse functions. Hf to Hg instead have cc-pwCVTZ-PP and cc-pwCVQZ-PP, with core potentials. The valence is correlated, with any shells just under it, and the rest is frozen. It isn't extrapolated to a complete basis.", "thermal_terms": "An ideal gas at 1 bar, of rigid rotors with PBE0-D3(BJ)'s unscaled harmonic vibrations. The entropy of modes under about 100 cm⁻¹ is damped by Grimme's formula. Only one conformer counts, so entropies and free energies of floppy molecules are rough. All the methods share these terms, and the spin–orbit shift.", "charges_and_bond_orders": "Intrinsic charges and spin populations come from the DFT code's own form of intrinsic atomic orbitals, and bond orders are Wiberg–Mayer indices in similar orbitals.", "spin_orbit_coupling": "Only degenerate radicals' first-order lowering is counted, from their PBE0 orbitals, or for a free atom from the DFT code's built-in PBE atom."}, "check_against_measurements": "This reaction counts as unchecked, as the check had too few cases like it. On 36 measured main-group bond enthalpies (nearly all to H, halogens or alkyls, and none of them to Ga or In), ωB97M-V is off by a mean of 10 kJ/mol (3.1%), and passes the marks that were set beforehand.", "check_of_the_search": "Of 139 random reactions that were searched again, with 2.5 times the effort and other random starts, 0 of 263 species and 2 of 32 saddles came out over 4 kJ/mol lower. The largest fall in a barrier was 41 kJ/mol (13%). The reaction enthalpies moved by a mean of 0.1 kJ/mol (0.04%). That leaves out 1 whose repeat hadn't ended.", "products_less_reactants": {"enthalpy_at_298_K_kJ_per_mol": {"ωB97M-V": 205.4, "PBE0-D3(BJ)": 198.5, "r²SCAN-D4": 184.6, "ωB97M(2)": 214.1, "CCSD(T)": 209.6}, "agreement": "The 5 values agree on its sign. They span 30 kJ/mol, or 14% of ωB97M-V's.", "its_parts_kJ_per_mol": {"ωB97M-V electronic energy": 217.1, "spin–orbit shift": 0.0, "PBE0-D3(BJ) zero-point energy": -14.0, "heating to 298 K": 2.4}, "PBE0-D3(BJ)_entropy_at_298_K_J_per_mol_K": 213, "ωB97M-V_Gibbs_energy_at_1_bar_kJ_per_mol": {"298 K": 142, "500 K": 97, "700 K": 53}, "D3(BJ)_dispersion's_part_of_PBE0's_value_kJ_per_mol": 19.9}, "the_broken_bond_in_PBE0-D3(BJ)": {"ligand": "NHtBu", "distances_Å": {"Se–N": 1.829}, "bond_order": 0.95, "relaxed_force_constant_N_per_m": 269, "ligand's_intrinsic_charge_e": -0.22, "ligand's_Bader_charge_e": -0.37, "electronic_energy_to_part_the_unrelaxed_fragments_kJ_per_mol": 228, "their_relaxation_afterwards_kJ_per_mol": {"the rest": -6, "the ligand": -12}}, "ceilings_on_the_rate": {"method": "A rough ceiling, as no path was searched: the equilibrium constant, times the rate at which the two products would rejoin if every collision of hard spheres 5 Å across did so, and at most kT/h. A barrier to rejoining, a change of spin or the need to line up makes the real rate lower, perhaps by powers of ten. It's the forward rate alone, in the high-pressure limit, so a small molecule at a reactor's pressure can be far slower, and a surface far faster. The rates aren't checked against measurements, and an error of 10 kJ/mol changes one 8-fold at 300 °C. The methods share their entropies, whose error can be tenfold too, and isn't in the spread.", "200 °C": {"log10_of_the_rate_per_s": {"ωB97M-V": -1.6, "PBE0-D3(BJ)": -0.9, "r²SCAN-D4": 0.7, "ωB97M(2)": -2.6, "CCSD(T)": -2.1}, "spread_across_methods_in_powers_of_ten": 3.3, "in_ωB97M-V": {"set_by": "the products' parting", "ΔH_kJ_per_mol": 204, "log10_of_the_prefactor_of_exp(−ΔH/RT)_per_s": 20.9}}, "300 °C": {"log10_of_the_rate_per_s": {"ωB97M-V": 2.3, "PBE0-D3(BJ)": 3.0, "r²SCAN-D4": 4.2, "ωB97M(2)": 1.5, "CCSD(T)": 2.0}, "spread_across_methods_in_powers_of_ten": 2.7, "in_ωB97M-V": {"set_by": "the products' parting", "ΔH_kJ_per_mol": 203, "log10_of_the_prefactor_of_exp(−ΔH/RT)_per_s": 20.8}}, "400 °C": {"log10_of_the_rate_per_s": {"ωB97M-V": 5.1, "PBE0-D3(BJ)": 5.7, "r²SCAN-D4": 6.7, "ωB97M(2)": 4.4, "CCSD(T)": 4.8}, "spread_across_methods_in_powers_of_ten": 2.3, "in_ωB97M-V": {"set_by": "the products' parting", "ΔH_kJ_per_mol": 202, "log10_of_the_prefactor_of_exp(−ΔH/RT)_per_s": 20.8}}}, "species": [{"species": "Se(NHtBu)2", "name": "bis(tert-butylamido)selenium", "formula": "C8H20N2Se", "spin": "singlet", "starts_relaxed": {"by the learned potential": 36, "by DFT, until clearly higher": 2}, "in_PBE0-D3(BJ)": {"bonds_to_the_centre": [{"ligand": "NHtBu", "count": 2, "distances_Å": {"Se–N": 1.829}, "bond_order": 0.95, "relaxed_force_constant_N_per_m": 269, "ligand's_intrinsic_charge_e": -0.22}], "angles_degrees": {"N–Se–N": [111]}, "centre's_charge_e": {"intrinsic": 0.44, "Bader": 0.74}, "dipole_moment_D": 2.33, "highest_filled_level_eV": -6.13, "orbital_gap_eV": 5.82, "zero_point_energy_kJ_per_mol": 727.6, "entropy_at_298_K_J_per_mol_K": 495, "strongest_harmonic_infrared_bands_[cm⁻¹,km/mol]": [[491, 127], [1250, 146], [3041, 90], [3127, 96], [3136, 99]], "atoms_Å": "Se 0.000 0.000 0.000; C -1.081 3.115 -0.619; C -1.232 2.023 -1.669; C -2.533 2.220 -2.438; C -0.052 2.082 -2.639; N -1.356 0.728 -0.989; H -0.187 2.946 -0.018; H -1.945 3.121 0.047; H -0.994 4.094 -1.094; H -2.653 1.449 -3.205; H -3.387 2.171 -1.762; H -2.540 3.190 -2.937; H -0.104 1.274 -3.371; H -0.043 3.032 -3.178; H 0.892 2.002 -2.096; H -1.833 0.040 -1.553; C 2.388 -2.138 -2.648; C 1.133 -1.968 -1.800; C 1.043 -3.092 -0.779; C -0.101 -1.997 -2.702; N 1.297 -0.695 -1.087; H 3.280 -2.110 -2.021; H 2.366 -3.092 -3.178; H 2.465 -1.343 -3.396; H 0.928 -4.056 -1.279; H 1.943 -3.119 -0.164; H 0.184 -2.944 -0.122; H -1.012 -1.935 -2.103; H -0.141 -2.929 -3.269; H -0.090 -1.166 -3.410; H 1.741 0.011 -1.656"}}, {"species": "Se(NHtBu)", "name": "(tert-butylamido)selenium", "formula": "C4H10NSe", "spin": "doublet", "⟨S²⟩_in_ωB97M-V": 0.754, "starts_relaxed": {"by the learned potential": 24, "by DFT, until clearly higher": 1}, "in_PBE0-D3(BJ)": {"bonds_to_the_centre": [{"ligand": "NHtBu", "count": 1, "distances_Å": {"Se–N": 1.777}, "bond_order": 1.32, "relaxed_force_constant_N_per_m": 426, "ligand's_intrinsic_charge_e": -0.02}], "centre's_charge_e": {"intrinsic": 0.02, "Bader": 0.24}, "centre's_intrinsic_spin_population": 0.68, "dipole_moment_D": 2.64, "highest_filled_level_eV": -5.96, "orbital_gap_eV": 3.32, "zero_point_energy_kJ_per_mol": 361.7, "entropy_at_298_K_J_per_mol_K": 376, "strongest_harmonic_infrared_bands_[cm⁻¹,km/mol]": [[244, 31], [1250, 56], [1384, 32], [3045, 39], [3140, 56]], "atoms_Å": "Se 0.000 0.000 0.000; C 3.151 1.241 -0.419; C 2.198 1.019 -1.592; C 2.382 2.111 -2.637; C 2.438 -0.351 -2.210; N 0.809 1.109 -1.128; H 4.188 1.170 -0.750; H 2.978 0.485 0.348; H 2.994 2.225 0.026; H 2.197 3.099 -2.208; H 3.403 2.100 -3.018; H 1.701 1.962 -3.478; H 3.473 -0.433 -2.548; H 2.249 -1.137 -1.478; H 1.777 -0.509 -3.063; H 0.350 1.990 -1.297"}}, {"species": "NHtBu", "name": "tert-butylaminyl radical", "formula": "C4H10N", "smiles": "CC(C)(C)[NH]", "spin": "doublet", "⟨S²⟩_in_ωB97M-V": 0.754}], "run_times": ["search over shapes, conformers and spins, with the learned potential OrbMol-v2, 3 runs (15 to 31 atoms): 44 to 302 s each on 4 vCPUs (AMD EPYC).", "PBE0-D3(BJ) relaxations and vibrations, in the DFT code (31 atoms): 523 s on 16 vCPUs (AMD EPYC).", "single points in four functionals, with PBE0's charges and bond orders, in the DFT code (31 atoms): 140 s on 16 vCPUs (AMD EPYC).", "PBE0-D3(BJ) relaxations and vibrations, in the DFT code (16 atoms): 197 s on 8 vCPUs (AMD EPYC).", "single points in four functionals, with PBE0's charges and bond orders, in the DFT code (16 atoms): 133 s on 8 vCPUs (AMD EPYC).", "PBE0-D3(BJ) relaxations and vibrations, in the DFT code (15 atoms): 48 s on 4 vCPUs (AMD EPYC).", "single points in four functionals, with PBE0's charges and bond orders, in the DFT code (15 atoms): 65 s on 4 vCPUs (AMD EPYC).", "CCSD(T) in a triple-zeta basis, and MP2 in a quadruple-zeta one, in the DFT code (31 atoms): 59 s on one H200.", "CCSD(T) in a triple-zeta basis, and MP2 in a quadruple-zeta one, in the DFT code, 2 runs (15 to 16 atoms): 133 to 924 s each on 16 vCPUs (AMD EPYC).", "PBE0-D3(BJ) single points of the two unrelaxed fragments, in the DFT code (16 atoms): 11 s on 8 vCPUs (AMD EPYC)."]}